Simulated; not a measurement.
{"formula": "Y2ZrCo", "space_group": "Pnma", "property": "relaxed structure and formation energy", "method": {"name": "r²SCAN", "program": "dft", "known_error": "On alloys and other crystals with few anions or none in our tests, it missed measured formation enthalpies by 0.05 eV per atom and volumes by 1.5% on average. Its competing phases and elements may have used any of our builds. Put on one zero, their energies agreed within 0.13 meV per atom in nine of ten, but about one magnetic run in fifty ended in another state."}, "notes": ["A learned potential took the relaxation's first steps, and DFT finished it. No distortion of lower symmetry was looked for, except any that an order of spins or orbitals brings, so the crystal may be unstable against one.", "The hull is built from a list of measured and predicted phases of these elements, in the same method. Most of those were relaxed by a learned potential and then loosely by DFT, which in a few left the potential's cell as it was.", "In our tests the cohesive energies of 22 transition metals missed by 0.4 eV per atom on average, and a compound carries its elements' errors in proportion.", "The states at the Fermi level are averaged over about 0.1 eV.", "The formation energy is relative to hcp Y (ferromagnetic in r²SCAN, unlike the real metal; the moments lower that metal by about 40 meV per Y atom), ω-Zr (lower in r²SCAN than its usual form) and ferromagnetic fcc Co (lower in r²SCAN than its usual form).", "Our list of phases has no other structure of this formula, so none was compared.", "r²SCAN puts the magnetic metals Cr, Fe and Co too low in energy beside many of their compounds, so one that has been made can seem unstable, most of all where that element is among its competing phases. In our tests, the formation energies of CoSb, Co₂P, Zr₂Co, HfCo₂, FeGe, FeSi and Cr₃Si lay about 0.1 to 0.2 eV per atom above measured ones, but those of Pt's alloys with Cr or Fe (CrPt₃, FePt, FePt₃ and Fe₃Pt) lay about as far below."], "caution": "Some of these results are doubtful; see the notes after them.", "structure": {"cell": {"a": 6.628, "b": 9.37, "c": 6.179}, "sites": [["Y", "8d", 0.1786, 0.0672, 0.181], ["Zr", "4c", 0.0517, 0.25, 0.6488], ["Co", "4c", 0.3845, 0.25, 0.4882]], "relaxed_in": "r²SCAN", "before_relaxation": {"source": "a calculated one from the Alexandria database", "space_group": "Pnma", "cell": {"a": 6.662, "b": 9.31, "c": 6.185}, "sites": [["Y", "8d", 0.1808, 0.0657, 0.1783], ["Zr", "4c", 0.0464, 0.25, 0.6486], ["Co", "4c", 0.3833, 0.25, 0.4808]]}}, "values": {"formation_energy_eV_per_atom": -0.021, "energy_above_hull_meV_per_atom": 138, "cohesive_energy_eV_per_atom": 4.69, "band_gap_eV": 0.0, "states_at_fermi_level_per_eV_per_atom": 1.08, "unenhanced_sommerfeld_coefficient_mJ_per_K2_per_mol_of_atoms": 2.54, "density_g_per_cm3": 5.68, "volume_Å3_per_atom": 23.98, "magnetic_order": "ferromagnetic", "kind_of_order_is_decided_in_this_method": false, "net_moment_μB_per_formula_unit": 0.33, "dimensions_of_bonding": 3, "is_polar": false, "nearest_neighbours_Å": {"Zr–Co": 2.42, "Y–Co": 2.8}, "neighbours": {"Y": "3 Co (1 at 2.80, 1 at 2.90 and 1 at 3.23 Å), 6 Y at 3.42 to 3.49 Å and 4 Zr at 3.46 to 3.63 Å", "Zr": "2 Co at 2.42 and 2.50 Å (141° apart), 8 Y at 3.46 to 3.63 Å and 2 Zr at 3.54 Å", "Co": "2 Zr at 2.42 and 2.50 Å (92° apart) and 6 Y (2 at 2.80, 2 at 2.90 and 2 at 3.23 Å)"}, "lowest_mixture_of_other_formulas": [{"formula": "ZrCo", "space_group": "Pm-3m", "share_of_atoms": 0.5, "formation_energy_eV_per_atom": -0.318, "structure_is_from": "the Materials Project"}, {"formula": "Y", "share_of_atoms": 0.5}], "energy_above_that_mixture_meV_per_atom": 138}, "notes_on_the_results": {"notes": ["The magnetic order is undecided, since the lowest states are too close to rank with confidence. DFT often gives a metal weak moments that the real one lacks, so this one's may not be real."]}, "run_times": {"relaxation_and_ground_state": ["The learned potential PET-OMat, first guess at the structure, which DFT may not use (16 atoms): 13 s on 4 vCPUs (AMD EPYC).", "r²SCAN single point, 2 runs (16 atoms): 18 s (90 k-points, light settings) and 51 s (24 k-points, spin-polarised) on 4 vCPUs (Intel Xeon).", "r²SCAN single point, 11 runs (16 atoms): from 8 s (240 k-points) to 1.7 min (90 k-points, spin-polarised, light settings) on 16 vCPUs, summing to 6.8 min.", "r²SCAN relaxation (16 atoms, 96 k-points, spin-polarised, 5 steps): 38 s on 16 vCPUs (AMD EPYC).", "r²SCAN single point with band energies (16 atoms, 240 k-points, bands at 135 k-points, spin-polarised): 2.0 min on 16 vCPUs (Intel Xeon).", "Together these used 2.6 vCPU-hours."]}}